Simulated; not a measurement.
{"material": "amorphous Zr₉₁La₉ oxide", "family": "amorphous high-κ oxides", "design": {"base": "Zr", "second": "La", "second_percent": 9, "third": null, "third_percent": 0, "fourth": null, "fourth_percent": 0, "nitrogen": 0}, "nominal_atomic_percent": {"La": 3.05, "O": 66.16, "Zr": 30.8}, "method": "One cell of this glass, which learned potentials quenched from the melt and DFT then relaxed. One cell's values scatter about the glass's. Springs kept the hot anions from pairing. So fast a quench leaves more disorder than a real glass has, and the composition may really crystallise or unmix. VASP then calculated the cells in r²SCAN+rVV10 at one k-point, without spin. A cell counts as relaxed if no force is over 0.15 eV/Å. A learned potential proposes how the ions follow a strain or a field, and directions in which it slides are pinned. That can leave one cell's modulus a fifth too high. The moduli are Voigt's averages, an upper bound. Neighbours are counted within 1.32 times the cation's usual distance to its three nearest anions, and their means are over the cations. The mean bond length averages each kind of bond's median. The formation energy is from the elements' crystals and molecules, whose runs had their own cutoff and k-meshes, with no correction. The electrons' responses are plain r²SCAN's. The spectrum is of independent electrons on a finer mesh, with the empty bands raised by HSE06's shift. Tauc's line is fitted where α is 30,000 to 200,000 per cm, and no gap is given where it ends well below the cells' lowest transitions. The index is at 633 nm, from ε∞ in a finite field, with that spectrum's dispersion.", "check_against_measurements": {"summary": "Against measurements on dense films and bulk glasses of oxides and oxynitrides, this method's mean error, and its root-mean-square error in a change, were: density 1% low and 5% (45 cases); Young's modulus 18% low and 21% (29 cases); index 1% high and 3% (34 cases); dielectric constant κ 3% low and 37% (76 cases); Tauc gap 13% low and 23% (31 cases, and 1 with no value). Over amorphous materials of all sorts, they were 1% high and 2% for 50 bond lengths, and 1% high and 13% for 53 coordination numbers. No formation energy or thermal conductivity was compared.", "properties": {"density": {"bar": "met", "least_change_taken_as_resolved": "12%"}, "Young's modulus": {"bar": "missed, with an error in a change of 21% (23% among films), against a bar of 11% and 64% for predicting no change", "least_change_taken_as_resolved": "26%"}, "refractive index": {"bar": "missed, with an error in a change of 4.1% among films, against a bar of 3.5% and 19% for predicting no change", "least_change_taken_as_resolved": "7%"}, "dielectric constant κ": {"bar": "missed, with an error in a change of 37% (45% among films), against a bar of 15% and 90% for predicting no change", "least_change_taken_as_resolved": "57%"}, "Tauc gap": {"bar": "missed, with an error in a change of 23%, against a bar of 9% and 39% for predicting no change", "least_change_taken_as_resolved": "26%"}, "mean bond length": {"bar": "missed, with an error in a change of 2.7% among films, against a bar of 2% and 22% for predicting no change", "least_change_taken_as_resolved": "4%"}, "mean coordination number": {"bar": "missed, with an error in a change of 13% (15% among films), against a bar of 10% and 69% for predicting no change", "least_change_taken_as_resolved": "17%"}}}, "known_limit": "In the comparison with measurements, five of nine films with much La or Zr had a calculated κ of 1.6 to 1.8 times the measured one, though two of LaLuO₃ had a third too little. So a rise in κ that comes from adding either may not be real.", "atoms_in_the_cell": {"La": 2, "O": 65, "Zr": 31}, "density_g_per_cm3": 5.475, "youngs_modulus_gpa": 125.295, "mean_coordination": 6.455, "mean_bond_length_angstrom": 2.147, "formation_energy_ev_per_atom": -3.646, "static_dielectric_constant": 23.445, "refractive_index": 2.173, "tauc_gap_ev": 5.15, "bulk_modulus_gpa": 115.837, "shear_modulus_gpa": 47.47, "electronic_dielectric_constant": 4.561, "hse06_gap_between_levels_at_gamma_ev": 5.043, "failures": [], "structure_from_the_learned_potential": {"cubic_cell_side_angstrom": 10.786, "positions_angstrom": {"La": [[10.699, 3.437, 8.791], [5.761, 7.928, 3.43]], "O": [[2.431, 0.416, 9.875], [5.373, 6.893, 7.494], [7.383, 9.544, 2.985], [9.866, 1.483, 9.877], [10.614, 2.131, 2.844], [1.679, 10.086, 4.504], [7.74, 8.065, 0.588], [5.382, 1.043, 5.643], [1.864, 5.031, 4.888], [1.561, 7.056, 3.177], [4.172, 6.377, 4.947], [10.63, 7.579, 0.955], [5.467, 9.731, 0.028], [7.54, 6.075, 8.85], [3.874, 9.005, 7.983], [2.444, 6.233, 7.438], [2.511, 1.722, 4.074], [3.889, 7.145, 2.094], [10.113, 3.922, 5.549], [2.235, 3.118, 6.904], [7.442, 5.904, 5.621], [2.476, 1.365, 1.555], [3.122, 8.669, 10.557], [10.553, 4.846, 3.18], [8.122, 4.035, 3.647], [4.133, 3.908, 4.296], [4.365, 3.518, 9.164], [0.033, 1.376, 5.259], [4.153, 4.314, 1.517], [5.96, 2.772, 2.986], [4.696, 0.268, 2.919], [6.966, 3.257, 8.348], [0.665, 9.31, 8.246], [7.259, 3.005, 5.808], [6.178, 5.631, 3.023], [1.827, 5.812, 0.585], [9.449, 9.301, 10.095], [8.276, 0.703, 6.195], [10.086, 9.381, 5.822], [2.263, 9.673, 1.976], [7.298, 0.861, 9.104], [7.597, 2.476, 0.994], [6.73, 8.72, 8.646], [8.123, 0.084, 1.017], [10.769, 0.033, 1.046], [1.95, 3.309, 9.655], [4.94, 1.278, 8.438], [10.388, 3.614, 0.39], [6.264, 4.352, 10.62], [9.198, 7.732, 7.922], [9.353, 7.441, 3.545], [4.329, 9.04, 4.969], [4.413, 6.157, 9.783], [5.19, 4.366, 6.664], [4.981, 1.541, 0.759], [8.175, 1.065, 3.564], [2.822, 0.431, 6.714], [10.664, 6.062, 9.228], [8.673, 5.561, 0.871], [10.521, 6.683, 5.802], [0.731, 1.186, 8.067], [2.064, 3.863, 2.644], [1.687, 8.329, 6.142], [7.159, 8.742, 5.56], [10.206, 9.815, 3.309]], "Zr": [[3.792, 0.179, 4.936], [0.442, 7.342, 7.593], [3.287, 4.636, 10.552], [7.102, 4.46, 1.639], [6.136, 4.316, 4.717], [10.7, 5.352, 1.322], [1.106, 0.432, 2.89], [7.421, 9.939, 10.062], [0.413, 8.211, 4.423], [9.236, 5.643, 4.557], [0.993, 3.307, 4.315], [3.64, 7.813, 6.424], [6.595, 0.874, 2.317], [0.352, 10.695, 9.698], [8.967, 7.067, 9.93], [3.825, 2.546, 2.566], [2.125, 7.782, 1.263], [7.375, 7.452, 7.074], [9.576, 1.831, 1.044], [4.804, 8.172, 9.409], [8.927, 2.35, 4.92], [6.09, 2.353, 9.993], [5.836, 5.02, 8.546], [8.478, 10.01, 4.748], [3.166, 5.557, 3.248], [3.213, 4.706, 6.329], [0.862, 10.645, 6.464], [9.223, 9.059, 1.62], [3.583, 10.624, 0.662], [6.614, 1.548, 7.123], [2.969, 1.814, 8.369]]}}, "structure_relaxed_by_dft": {"cubic_cell_side_angstrom": 10.793, "positions_angstrom": {"La": [[10.698, 3.438, 8.771], [5.765, 7.944, 3.44]], "O": [[2.436, 0.43, 9.891], [5.378, 6.899, 7.503], [7.392, 9.547, 2.985], [9.866, 1.475, 9.877], [10.606, 2.133, 2.858], [1.693, 10.09, 4.501], [7.756, 8.068, 0.589], [5.395, 1.048, 5.625], [1.87, 5.044, 4.886], [1.565, 7.058, 3.174], [4.182, 6.377, 4.959], [10.644, 7.582, 0.952], [5.485, 9.735, 0.032], [7.545, 6.066, 8.864], [3.869, 9.005, 8.0], [2.438, 6.234, 7.439], [2.504, 1.728, 4.083], [3.891, 7.174, 2.104], [10.111, 3.929, 5.554], [2.207, 3.128, 6.9], [7.453, 5.912, 5.622], [2.483, 1.371, 1.566], [3.134, 8.68, 10.573], [10.563, 4.849, 3.181], [8.122, 4.047, 3.65], [4.13, 3.907, 4.31], [4.366, 3.521, 9.175], [0.036, 1.379, 5.272], [4.165, 4.33, 1.524], [5.956, 2.764, 3.001], [4.688, 0.236, 2.906], [6.965, 3.26, 8.354], [0.671, 9.31, 8.252], [7.276, 3.011, 5.819], [6.159, 5.637, 3.035], [1.828, 5.81, 0.596], [9.454, 9.308, 10.103], [8.289, 0.706, 6.199], [10.099, 9.379, 5.832], [2.236, 9.683, 1.964], [7.287, 0.862, 9.107], [7.592, 2.482, 1.0], [6.758, 8.715, 8.661], [8.13, 0.089, 1.022], [10.772, 0.04, 1.044], [1.945, 3.326, 9.649], [4.941, 1.293, 8.426], [10.379, 3.613, 0.396], [6.262, 4.354, 10.625], [9.213, 7.722, 7.928], [9.365, 7.457, 3.532], [4.343, 9.051, 4.995], [4.413, 6.161, 9.795], [5.195, 4.352, 6.668], [4.987, 1.539, 0.76], [8.171, 1.061, 3.573], [2.831, 0.443, 6.711], [10.662, 6.031, 9.225], [8.671, 5.568, 0.887], [10.546, 6.684, 5.784], [0.738, 1.178, 8.073], [2.068, 3.87, 2.642], [1.692, 8.337, 6.144], [7.176, 8.746, 5.572], [10.216, 9.834, 3.316]], "Zr": [[3.8, 0.184, 4.928], [0.449, 7.344, 7.583], [3.283, 4.644, 10.557], [7.094, 4.47, 1.644], [6.142, 4.316, 4.728], [10.703, 5.354, 1.319], [1.101, 0.44, 2.892], [7.438, 9.949, 10.072], [0.431, 8.223, 4.415], [9.248, 5.652, 4.553], [0.993, 3.317, 4.324], [3.649, 7.815, 6.435], [6.594, 0.87, 2.327], [0.359, 10.695, 9.709], [8.974, 7.065, 9.931], [3.822, 2.565, 2.571], [2.12, 7.791, 1.259], [7.387, 7.452, 7.079], [9.574, 1.828, 1.041], [4.816, 8.175, 9.422], [8.934, 2.351, 4.912], [6.09, 2.357, 10.002], [5.84, 5.018, 8.554], [8.495, 10.015, 4.756], [3.182, 5.566, 3.247], [3.212, 4.702, 6.325], [0.866, 10.653, 6.467], [9.229, 9.054, 1.627], [3.593, 10.633, 0.678], [6.617, 1.554, 7.126], [2.96, 1.813, 8.37]]}}, "run_times": ["melt and quench on the learned potential PET-MAD-S 1.6 (with VASP's single points, to correct its pressure), 6 runs (98 to 103 atoms): 3,134 to 9,835 s each on 4 vCPUs (AMD EPYC, Intel Xeon).", "r²SCAN+rVV10 relaxation in VASP, 6 runs (98 to 103 atoms): 296 to 1,235 s each on 16 vCPUs (AMD EPYC, Intel Xeon).", "r²SCAN response to a field in VASP, 4 runs (98 to 103 atoms): 1,962 to 3,588 s each on 16 vCPUs (AMD EPYC, Intel Xeon).", "r²SCAN+rVV10 force constants in VASP, 4 runs (98 to 103 atoms): 579 to 871 s each on 16 vCPUs (AMD EPYC).", "r²SCAN+rVV10 elastic constants in VASP, with no result: 964 s on 16 vCPUs (AMD EPYC).", "HSE06 levels in VASP, 4 runs (98 to 103 atoms): 255 to 598 s each on 16 vCPUs (AMD EPYC).", "r²SCAN optical spectrum in VASP, 4 runs (98 to 103 atoms): 699 to 2,166 s each on 16 vCPUs (AMD EPYC, Intel Xeon).", "r²SCAN+rVV10 elastic constants in VASP, 5 runs (98 to 100 atoms): 1,048 to 1,892 s each on 16 vCPUs (AMD EPYC)."]}